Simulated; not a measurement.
{"formula": "Y2Sc6Zr", "space_group": "P6/mmm", "property": "magnetic ground state among collinear orders", "method": {"name": "r²SCAN", "program": "dft", "known_error": "On metals with no moment on V to Ni or in an f shell in our tests, it told rightly whether a magnet has a net moment or is an antiferromagnet in 4 of 7, gave moments to 7 of 18 that have no magnetic order, and made weak magnets' moments several times too large. Its competing phases and elements may have used any of our builds. Put on one zero, their energies agreed within 0.13 meV per atom in nine of ten, but about one magnetic run in fifty ended in another state."}, "notes": ["The moments are spins alone, and a site's is that within a sphere whose radius is about 0.4 of its atom's shortest bond."], "caution": "Some of these results are doubtful; see the notes after them.", "values": {"magnetic_order": "antiferromagnetic", "kind_of_order_is_decided_in_this_method": false, "net_moment_μB_per_formula_unit": 0.0, "site_moments_μB": {"Sc": [0.16, -0.16]}, "list_of_orders": [{"order": "the ground state's order (spins opposed in 1/3 of the Sc–Sc pairs at 2.96 Å and 1/3 at 3.21 Å)", "energy_meV_per_magnetic_atom": -0.1}, {"order": "parallel spins", "energy_meV_per_magnetic_atom": 0}, {"order": "spins opposed in all of the Sc–Sc pairs at 3.21 Å (0.2 μB on only 1/3 of the Sc)", "energy_meV_per_magnetic_atom": 1.4}, {"order": "no moments", "energy_meV_per_magnetic_atom": 5.3}]}, "structure": {"cell": {"a": 9.14, "c": 3.25}, "sites": [["Y", "2c", "1/3", "2/3", 0], ["Sc", "6k", 0.3241, 0, 0.5], ["Zr", "1a", 0, 0, 0]], "relaxed_in": "r²SCAN", "starting_structure": "a calculated one from the Alexandria database"}, "ground_state": {"method": "r²SCAN", "program": "dft", "energy_above_hull_meV_per_atom": 91}, "notes_on_the_results": {"notes": ["By their coarse meshes of k-points, the list's energies can be several meV off.", "The magnetic order is undecided, since the lowest states are too close to rank with confidence. One of them has a net moment of 2.5 μB per formula unit, and the values are for another. Spins are opposed in 1/3 of the Sc–Sc pairs at 2.96 Å and in 1/3 at 3.22 Å. The spins form (110) layers 1.5 to 3.1 Å apart, two up and two down. DFT often gives a metal weak moments that the real one lacks, so this one's may not be real.", "This is the lowest state found from 13 collinear starts. The list's distances and energies, per Sc, are from rougher runs with fewer k-points, on the structure relaxed from parallel spins. With the two compared states relaxed and with the full k-points, this state lies 2.5 meV per Sc below parallel spins.", "In its magnetic order, a distortion strains the crystal by up to 0.7%, which is averaged out in the structure that is given."]}}